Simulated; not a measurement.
{"material": "amorphous LaAlO₃", "defect": "interstitial B", "method": "These results are calculated by density functional theory, in the hybrid HSE06 unless a key names another functional. The film is modelled by 6 periodic cells, with no surface, which were chosen from 8 for a low energy and a wide gap. First the learned potential PET-MAD-S 1.6 quenched them from the melt at about 60 K/ps, with springs to keep hot anions from pairing. r²SCAN then aged each by keeping whichever of over 100 local disturbances lowered it, and r²SCAN+rVV10 relaxed it to zero stress. Plain r²SCAN then relaxed its atoms once more. Each site is a random hollow of a cell. The film only relaxes about the defect, and isn't melted or annealed with it, so an impurity that was there during growth may be bonded otherwise. The search can move the defect by a bond or more, and to another place at each charge. Our plane-wave PAW DFT code relaxed each charge at fixed volume and spin, first in r²SCAN (500 eV) from distorted starts and from the neighbouring charges' structures, and then in HSE06 (450 eV) from the best of those, at the k-point (¼, ¼, ¼), with Γ too for the band edges. Spin–orbit coupling and zero-point motion are left out. Charged cells have Kumagai and Oba's correction, and vertical levels that of Gake et al., both in our own code, with the film's dielectric constants from perturbation theory in r²SCAN, at Γ in one to three of its cells. A carrier that is trapped away from the defect gets a point charge of its own, even in a neutral cell. With a distant carrier the correction is rough, and can be off by more than the error stated below.", "known_error": "In our tests, mostly on vacancies, H and main-group guests in oxides and nitrides, a site's thermodynamic level in HSE06 moved by 0.05 eV in VASP at the same structures (root mean square), by 0.2 in a cell four times as large, and by 0.2 with 60% more starts, which moved a mean of six sites by 0.1. Most hardly moved, and a few by 1 eV or more. Those starts moved HSE06's vertical levels by 0.4 eV, and formation energies in both HSE06 and r²SCAN by 0.2, apart from two sites in Si₃N₄. Where we compared them, HSE06's gaps of such cells lay from about 1.5 eV under measured ones (SiO₂ and AlN) to about 1 over (Nb₂O₅), so whether a level near an edge is in a real film's gap isn't settled.", "check_against_measurements": "In HSE06, eleven vertical levels in amorphous oxides were 0.9 eV from measured absorption, photoemission and detrapping energies (root mean square), which misses our bar of 0.6, though an absorption also has the attraction that these leave out. The error in a change was 1.2 eV, against 2.1 for predicting none. HSE06's thermodynamic levels in two silicate glasses failed against redox potentials in melts: under 80% of pairs were in order, and changes were worse than predicting none. A melt compensates each charge and these cells don't, and the errors follow the defect's charge, by about 1 eV for each unit.", "definitions": "A level is the Fermi level at which two relaxed charges are equal in energy, whatever barrier lies between them. A vertical level keeps the atoms of its first charge, and has no attraction between electron and hole. Each method's edges are its own highest filled and lowest empty levels of the same cell with nothing added. They can be tail states, and they and the film's own traps can lie on the miscoordinated atoms that a fast quench leaves. U is the level at which a charge gains an electron less that at which it loses one. It is given only at sites where every carrier is on or beside the defect, and the spin on the B changes in both steps with no bond between anions made or broken, so its mean needn't be the difference of the mean levels. A carrier counts as spread if under about half of it lies in a sphere of 15 atoms' volume. So small a cell can't hold a shallow, hydrogen-like state. A state with no unpaired electron is spin-restricted. Each method has its own state of each charge, which is the lowest that it found, except that one with a spread carrier has to be 0.7 eV lower to count, and one with a carrier trapped elsewhere 0.5 eV. Charges that weren't tried can be lower, as the film itself can trap further carriers. A bond is any contact within 0.45 Å of the covalent radii's sum that no third atom bridges at over 80°. But two cations, or two anions, that have two N or O neighbours in common count as bonded only if they share a filled orbital near the gap. Formation energies have the Fermi level at the method's own valence edge, and exchange atoms with α-rhombohedral B. They leave out what the glass itself gained, where undoing the defect shows a gain. If the B held all the change, its formal valence would be the charge. An atom's spin or share is that in its Voronoi cell. Where a state lists contacts between the film's cations, two that have an N or O neighbour in common appear only if they share a filled orbital near the gap. A real bond can be missing from that list.", "charges_tried": ["+3", "+2", "+1"], "site": "5 of 6", "place_angstrom": [0.58, 2.49, 4.52], "the_host_cells_atoms_by_number_of_bonds_in_r2scan": {"Al": {"4": 17, "5": 4}, "La": {"5": 2, "6": 3, "7": 13, "8": 3}, "O": {"3": 23, "4": 38, "5": 2}}, "structure_before_relaxing_made_from_the_r2scan_host": {"lattice_angstrom": [[12.096, -0.073, 0.108], [-0.079, 11.02, -0.047], [0.104, -0.046, 11.244]], "positions_angstrom": {"Al1": [0.77, 8.32, 5.55], "Al2": [2.89, 8.77, 4.11], "Al3": [4.6, 5.72, 1.09], "Al4": [5.71, 1.34, 2.55], "Al5": [9.34, 0.6, 2.74], "Al6": [5.94, 9.63, 8.11], "Al7": [11.64, 0.06, 6.78], "Al8": [9.26, 5.46, 4.61], "Al9": [7.1, 4.08, 8.03], "Al10": [11.42, 5.72, 6.35], "Al11": [1.93, 6.3, 7.54], "Al12": [6.08, 7.78, 10.46], "Al13": [5.08, 6.49, 6.6], "Al14": [11.59, 6.5, 3.32], "Al15": [3.02, 8.82, 7.15], "Al16": [7.51, 5.33, 10.33], "Al17": [8.92, 10.6, 7.87], "Al18": [7.37, 9.77, 1.69], "Al19": [12.08, 1.27, 9.54], "Al20": [9.85, -0.16, 10.96], "Al21": [2.77, 9.16, 10.23], "La22": [2.31, 1.0, 4.18], "La23": [10.64, 4.57, 9.66], "La24": [2.7, 2.01, 0.45], "La25": [9.86, 9.1, 4.39], "La26": [9.48, 7.28, 0.85], "La27": [8.74, 2.22, 5.39], "La28": [1.43, 6.04, 11.43], "La29": [11.6, 3.18, 2.11], "La30": [7.63, 3.83, 2.19], "La31": [2.76, 5.39, 3.71], "La32": [8.23, 7.25, 7.61], "La33": [3.66, 0.78, 8.26], "La34": [4.22, 4.38, 9.4], "La35": [6.47, 6.92, 3.92], "La36": [6.75, 1.45, 10.27], "La37": [4.19, 9.48, 1.5], "La38": [0.3, 10.07, 1.31], "La39": [5.9, 10.49, 5.09], "La40": [1.32, 3.11, 7.17], "La41": [5.02, 3.24, 5.57], "La42": [11.62, 8.39, 9.1], "O43": [11.49, 2.68, 8.63], "O44": [7.3, 10.29, 7.16], "O45": [4.6, 9.65, 7.0], "O46": [2.32, 9.49, 5.63], "O47": [11.35, 8.01, 2.48], "O48": [9.45, 2.34, 2.91], "O49": [8.75, 7.04, 5.16], "O50": [3.62, 3.14, 7.52], "O51": [7.16, 2.69, 7.01], "O52": [4.24, 8.27, 10.6], "O53": [6.11, 10.66, 2.53], "O54": [11.71, 9.58, 5.78], "O55": [2.76, 3.28, 4.66], "O56": [4.47, 2.16, 10.04], "O57": [4.62, 8.75, 3.91], "O58": [11.27, 0.91, 11.1], "O59": [-0.23, -0.1, 8.42], "O60": [3.54, 6.91, 1.84], "O61": [8.41, 5.06, 8.61], "O62": [12.29, 3.92, 11.41], "O63": [4.32, 0.97, 5.65], "O64": [11.53, 6.98, 5.07], "O65": [2.51, 9.65, 8.6], "O66": [7.77, 4.57, 4.43], "O67": [1.98, 5.44, 9.04], "O68": [6.65, 3.78, 9.73], "O69": [1.1, 1.65, 2.17], "O70": [12.77, 1.2, 6.09], "O71": [11.29, 6.51, 10.73], "O72": [5.56, -0.17, 9.3], "O73": [1.31, 8.35, 10.8], "O74": [10.83, -0.25, 2.89], "O75": [5.66, 6.04, -0.34], "O76": [2.19, 9.79, 2.88], "O77": [5.73, 5.24, 2.34], "O78": [1.04, 5.3, 6.37], "O79": [2.63, 10.62, 0.06], "O80": [8.4, 11.07, 4.15], "O81": [8.85, 0.26, 9.56], "O82": [6.43, 9.0, 0.47], "O83": [10.46, 9.27, 11.1], "O84": [8.1, 8.48, 2.64], "O85": [10.34, 4.51, 5.63], "O86": [10.87, 6.28, 7.9], "O87": [10.03, 5.63, 3.01], "O88": [1.72, 1.71, 9.43], "O89": [9.61, 9.0, 7.96], "O90": [6.29, 7.61, 6.07], "O91": [1.84, 7.41, 4.37], "O92": [8.64, 4.79, 0.24], "O93": [3.54, 7.05, 7.26], "O94": [5.81, 5.16, 7.52], "O95": [4.0, 1.18, 2.36], "O96": [3.38, 4.54, 0.5], "O97": [6.25, 8.08, 8.74], "O98": [9.91, 0.51, 6.69], "O99": [7.94, 7.06, 10.34], "O100": [1.18, 7.84, 7.22], "O101": [4.66, 5.67, 5.09], "O102": [8.62, 0.02, 1.17], "O103": [6.44, 2.14, 1.2], "O104": [12.73, 5.33, 2.68], "O105": [6.43, 2.05, 4.0], "B106": [0.58, 2.49, 4.52]}}, "gap_in_hse06_ev": 5.19, "gap_in_r2scan_ev": 4.09, "levels": [{"charges": "+3/+2", "above_valence_edge_in_hse06_ev": 4.01, "below_conduction_edge_in_hse06_ev": 1.18, "above_valence_edge_in_r2scan_ev": 3.18, "notes_on_hse06": ["Here the spin changes on the atoms beside the B, and hardly on the B itself."]}, {"charges": "+2/+1", "above_valence_edge_in_hse06_ev": 3.53, "below_conduction_edge_in_hse06_ev": 1.66, "above_valence_edge_in_r2scan_ev": 2.72, "notes_on_hse06": ["Here the spin changes on the atoms beside the B, and hardly on the B itself."]}, {"charges": "+3/+1", "above_valence_edge_in_hse06_ev": 3.77, "below_conduction_edge_in_hse06_ev": 1.42, "above_valence_edge_in_r2scan_ev": 2.95}], "vertical_levels": [{"from_charge": "+2", "to_charge": "+3", "above_valence_edge_in_hse06_ev": 2.0, "below_conduction_edge_in_hse06_ev": 3.19}, {"from_charge": "+1", "to_charge": "+2", "above_valence_edge_in_hse06_ev": 2.06, "below_conduction_edge_in_hse06_ev": 3.14}], "gained_by_the_glass_itself_in_r2scan_ev": 0.11, "states_in_hse06": [{"charge": "+3", "unpaired_electrons": 0, "lowest_of_the_charges_tried_at_fermi_levels": "below 3.77 eV", "formation_energy_in_r2scan_ev": -7.08, "correction_included_in_hse06_ev": 0.89, "bonds_of_the_added_B": "O at 1.32, O at 1.38, O at 1.45 Å", "unpaired_electrons_tried_in_either_method": [0], "starts": {"HSE06": 1, "r²SCAN": 14}, "largest_force_ev_per_angstrom": 0.03, "relaxed_positions_of_atoms_that_moved_over_0.15_angstrom": {"Al4": [5.58, 1.26, 2.42], "Al5": [9.11, 0.41, 2.82], "Al8": [9.47, 5.47, 4.61], "Al10": [11.61, 5.79, 6.39], "Al12": [5.69, 7.9, 10.45], "Al14": [11.92, 6.79, 3.45], "Al16": [7.47, 5.34, 10.7], "Al18": [7.28, 9.62, 1.67], "Al20": [9.82, -0.32, 10.97], "Al21": [2.56, 9.18, 10.18], "La23": [10.32, 4.66, 9.52], "La24": [2.68, 2.15, 0.32], "La25": [9.77, 9.0, 4.62], "La26": [9.62, 7.15, 1.02], "La27": [9.09, 2.72, 6.09], "La28": [1.72, 5.97, 11.41], "La29": [11.4, 3.92, 1.83], "La30": [7.49, 3.62, 2.43], "La32": [8.18, 7.11, 7.58], "La37": [4.07, 9.61, 1.49], "La38": [0.28, 9.94, 1.19], "La40": [1.24, 3.21, 7.46], "La42": [11.56, 8.48, 8.96], "O43": [11.34, 2.67, 8.85], "O47": [11.31, 8.19, 2.59], "O48": [9.92, 2.02, 2.91], "O51": [6.94, 2.58, 7.15], "O52": [3.97, 8.22, 10.6], "O55": [2.97, 3.26, 4.35], "O58": [11.29, 0.68, 11.16], "O61": [8.75, 4.56, 7.64], "O62": [13.2, 3.59, 11.78], "O64": [11.49, 7.12, 5.23], "O66": [8.17, 4.29, 4.51], "O68": [6.96, 3.93, 9.73], "O69": [0.27, 1.86, 2.77], "O70": [12.82, 1.32, 6.24], "O71": [11.35, 5.71, 11.35], "O73": [1.12, 8.28, 10.68], "O74": [10.85, -0.08, 3.01], "O75": [5.79, 6.22, -0.24], "O78": [1.23, 5.34, 6.31], "O79": [2.38, 10.58, 0.07], "O80": [8.27, 10.78, 4.15], "O81": [8.85, 0.1, 9.56], "O82": [6.3, 8.9, 0.46], "O83": [10.42, 9.08, 11.05], "O84": [8.05, 8.34, 2.58], "O85": [10.64, 4.56, 5.62], "O86": [11.09, 6.22, 8.01], "O87": [10.31, 5.79, 3.09], "O89": [9.59, 8.93, 7.65], "O91": [1.57, 7.56, 4.17], "O92": [8.48, 4.81, 0.69], "O94": [5.92, 5.28, 7.59], "O95": [3.87, 1.08, 2.19], "O96": [3.66, 4.54, 0.34], "O97": [6.34, 8.1, 8.87], "O99": [8.58, 6.42, 9.91], "O102": [8.62, -0.17, 1.22], "O103": [6.46, 2.0, 1.11], "O104": [12.87, 5.55, 2.64], "O105": [6.23, 2.01, 3.85], "B106": [-0.94, 1.34, 2.87]}}, {"charge": "+2", "unpaired_electrons": 1, "carriers": "on or beside the defect", "formation_energy_in_r2scan_ev": -3.91, "correction_included_in_hse06_ev": 0.37, "bonds_of_the_added_B": "O at 1.34, O at 1.39, O at 1.39 Å", "shortest_new_or_shortened_unbridged_contacts_between_the_films_cations": ["Al5–La30 at 3.50 Å"], "atoms_with_most_spin": [{"atom": "Al5", "spin": 0.41, "from_the_added_atom_angstrom": 2.3, "bonds": "O at 1.75, O at 1.88, O at 1.89, O at 1.98, La at 3.50 Å"}, {"atom": "La30", "spin": 0.15, "from_the_added_atom_angstrom": 4.9, "bonds": "O at 2.28, O at 2.31, O at 2.33, O at 2.38, O at 2.49, Al at 3.50 Å"}, {"atom": "O48", "spin": 0.11, "from_the_added_atom_angstrom": 1.4, "bonds": "B at 1.39, Al at 1.98, La at 2.63, La at 2.76 Å"}], "other_minima": [{"uncorrected_energy_over_this_in_hse06_ev": 0.37, "unpaired_electrons": 1}], "unpaired_electrons_tried_in_either_method": [1], "starts": {"HSE06": 3, "r²SCAN": 20}, "largest_force_ev_per_angstrom": 0.032, "relaxed_positions_of_atoms_that_moved_over_0.15_angstrom": {"Al4": [5.51, 1.22, 2.44], "Al5": [9.07, 0.71, 2.8], "Al8": [9.46, 5.49, 4.58], "Al10": [11.59, 5.8, 6.39], "Al12": [5.74, 7.94, 10.44], "Al14": [11.96, 6.75, 3.47], "Al16": [7.43, 5.39, 10.69], "Al20": [9.82, -0.33, 10.99], "Al21": [2.56, 9.17, 10.17], "La23": [10.32, 4.62, 9.48], "La26": [9.62, 7.12, 1.04], "La27": [9.11, 2.69, 5.96], "La28": [1.62, 5.92, 11.41], "La29": [11.42, 3.8, 1.97], "La30": [7.25, 3.67, 2.42], "La32": [8.24, 7.1, 7.56], "La40": [1.26, 3.19, 7.42], "La42": [11.58, 8.51, 8.96], "O43": [11.37, 2.67, 8.83], "O47": [11.37, 8.16, 2.58], "O48": [10.33, 2.02, 3.58], "O51": [6.96, 2.57, 7.12], "O52": [4.03, 8.29, 10.53], "O54": [11.75, 9.72, 5.71], "O55": [2.96, 3.25, 4.38], "O58": [11.31, 0.65, 11.12], "O60": [3.41, 6.92, 1.69], "O61": [8.77, 4.55, 7.6], "O62": [13.18, 3.5, 11.87], "O64": [11.5, 7.13, 5.22], "O66": [8.12, 4.36, 4.45], "O68": [7.04, 3.92, 9.76], "O69": [0.47, 1.53, 2.7], "O70": [12.82, 1.32, 6.2], "O71": [11.28, 5.57, 11.4], "O73": [1.14, 8.25, 10.66], "O75": [5.74, 6.23, -0.28], "O77": [5.51, 5.29, 2.48], "O78": [1.19, 5.33, 6.35], "O79": [2.39, 10.56, 0.07], "O80": [8.27, 10.87, 4.1], "O82": [6.35, 8.86, 0.5], "O83": [10.42, 9.06, 11.05], "O85": [10.62, 4.58, 5.6], "O86": [11.06, 6.24, 8.0], "O87": [10.35, 5.78, 3.09], "O89": [9.61, 8.94, 7.7], "O91": [1.61, 7.48, 4.21], "O92": [8.23, 5.05, 0.88], "O94": [5.93, 5.25, 7.64], "O95": [3.81, 1.02, 2.25], "O96": [3.59, 4.57, 0.34], "O97": [6.43, 8.12, 8.87], "O99": [8.61, 6.38, 9.9], "O102": [8.6, -0.16, 1.19], "O103": [6.22, 2.06, 1.1], "O104": [12.9, 5.48, 2.68], "O105": [6.14, 1.99, 3.88], "B106": [-0.78, 1.19, 3.07]}}, {"charge": "+1", "unpaired_electrons": 0, "carriers": "on or beside the defect", "lowest_of_the_charges_tried_at_fermi_levels": "above 3.77 eV", "formation_energy_in_r2scan_ev": -1.18, "correction_included_in_hse06_ev": 0.09, "bonds_of_the_added_B": "O at 1.35, O at 1.38, O at 1.40 Å", "shortest_new_or_shortened_unbridged_contacts_between_the_films_cations": ["Al5–La30 at 3.36 Å"], "other_minima": [{"uncorrected_energy_over_this_in_hse06_ev": 0.26, "unpaired_electrons": 0}], "unpaired_electrons_tried_in_either_method": [0, 2], "starts": {"HSE06": 2, "r²SCAN": 31}, "largest_force_ev_per_angstrom": 0.017, "relaxed_positions_of_atoms_that_moved_over_0.15_angstrom": {"Al4": [5.51, 1.23, 2.42], "Al5": [9.01, 0.82, 2.72], "Al8": [9.44, 5.57, 4.58], "Al10": [11.59, 5.81, 6.4], "Al12": [5.72, 7.93, 10.43], "Al14": [11.94, 6.79, 3.48], "Al16": [7.41, 5.38, 10.67], "Al20": [9.8, -0.34, 10.98], "Al21": [2.54, 9.17, 10.18], "La23": [10.29, 4.6, 9.48], "La26": [9.6, 7.12, 1.04], "La27": [9.18, 2.66, 5.79], "La28": [1.56, 5.9, 11.42], "La29": [11.4, 3.75, 2.13], "La30": [7.26, 3.68, 2.42], "La32": [8.25, 7.1, 7.55], "La37": [4.04, 9.52, 1.49], "La40": [1.25, 3.2, 7.45], "O43": [11.37, 2.65, 8.84], "O47": [11.34, 8.22, 2.62], "O48": [11.14, 2.15, 4.06], "O51": [6.99, 2.55, 7.05], "O52": [4.03, 8.31, 10.53], "O54": [11.79, 9.75, 5.68], "O55": [2.95, 3.25, 4.36], "O58": [11.29, 0.62, 11.11], "O60": [3.38, 6.93, 1.67], "O61": [8.77, 4.57, 7.58], "O62": [13.1, 3.5, 11.93], "O64": [11.51, 7.15, 5.24], "O66": [8.07, 4.48, 4.44], "O68": [7.05, 3.9, 9.72], "O69": [0.66, 1.28, 2.49], "O70": [13.0, 1.23, 6.36], "O71": [11.25, 5.63, 11.35], "O73": [1.13, 8.24, 10.66], "O74": [10.72, 0.07, 2.94], "O75": [5.7, 6.21, -0.31], "O77": [5.47, 5.32, 2.49], "O79": [2.37, 10.56, 0.08], "O80": [8.25, 10.91, 4.07], "O82": [6.34, 8.83, 0.51], "O83": [10.39, 9.05, 11.04], "O85": [10.59, 4.63, 5.58], "O86": [11.07, 6.22, 8.02], "O87": [10.33, 5.82, 3.09], "O89": [9.63, 8.94, 7.7], "O91": [1.62, 7.48, 4.22], "O92": [8.19, 5.07, 0.87], "O94": [5.91, 5.2, 7.63], "O95": [3.81, 1.02, 2.24], "O96": [3.55, 4.56, 0.36], "O97": [6.43, 8.13, 8.88], "O99": [8.58, 6.39, 9.88], "O102": [8.57, -0.18, 1.16], "O103": [6.25, 2.06, 1.1], "O104": [12.87, 5.51, 2.69], "O105": [6.1, 2.01, 3.87], "B106": [-0.55, 1.22, 3.16]}}]}